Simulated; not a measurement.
{"formula": "IrSi3As2", "space_group": "P1", "property": "lattice thermal conductivity", "of": {"temperature_K": 300}, "method": {"name": "the phonons' Boltzmann equation with three-phonon, four-phonon and isotope scattering, and wave-like tunnelling between branches, on forces from r²SCAN", "program": "The DFT code, phono3py 4.13 and FourPhonon 1.3, with our own scripts for the force constants", "known_error": "In our test of r²SCAN near 300 K on 44 crystals that are bonded in three dimensions, it lay typically 13% above single crystals' measured values and 50% above polycrystals', and one in ten was off by a factor of 2."}, "notes": ["The conductivity is a mean over directions, for the perfect lattice as it is at 0 K, whether or not that survives to this temperature.", "The force constants were fitted to the forces in 296 randomly displaced supercells, with Born charges found by perturbation theory with r²SCAN.", "The strongest bonds set the cubic forces' share, which says little of a loosely held atom.", "The carriers' medians are weighted by the heat that each mode carries, and that of the free path needn't be the product of the other two. These medians follow whichever modes still carry the heat, so more scattering can raise them.", "Branches are counted from the lowest at each wavevector.", "The phonons' mesh has 693 wavevectors, and a listed mode's share of the heat is that of all its equivalent wavevectors together. The modes nearest Γ also stand for the longer waves that the mesh misses, so their shares, and those of the lowest frequencies, depend on the mesh.", "The grains' walls are taken to scatter every phonon. The values by axis within one grain include tunnelling.", "The crystal is taken as perfectly ordered, and any mixing of its elements on one kind of site, as in a solid solution, would usually lower the conductivity, and greatly if their masses differ widely.", "An element's sites are numbered in the order in which the structure lists them.", "Wavevectors q are in the reciprocal axes of the conventional cell.", "The values leave out spin–orbit coupling."], "values": {"conductivity_W_per_m_K": 18, "conductivity_by_axis_W_per_m_K": {"a": 17, "b": 20, "c": 15}, "principal_conductivities_W_per_m_K": [13, 18, 21], "isotopically_pure_conductivity_W_per_m_K": 18, "conductivity_in_100_nm_grains_W_per_m_K": 7.3, "conductivity_by_axis_within_one_100_nm_grain_W_per_m_K": {"a": 7.2, "b": 8.3, "c": 6.2}, "frequency_below_which_heat_is_carried_in_100_nm_grains_cm-1": {"50%": 81, "90%": 130}, "percent_of_heat_by_the_lowest_three_branches_in_100_nm_grains": 70, "lattice_thermal_diffusivity_mm2_per_s": 8.9, "isochoric_heat_capacity_MJ_per_m3_K": 1.98, "heat_carriers": {"median_free_path_nm": 150, "median_speed_km_per_s": 3.0, "median_lifetime_ps": 44, "percent_of_heat_capacity_that_carries_half_the_heat": 1.1}, "frequency_below_which_heat_is_carried_cm-1": {"50%": 63, "90%": 108}, "percent_of_heat_by_frequency_cm-1": {"0 to 40": 24, "40 to 60": 23, "60 to 80": 23, "80 to 100": 17, "100 to 120": 8, "120 to 140": 3, "over 140": 3}, "percent_of_heat_by_branch": {"1": 36, "2": 25, "3": 23, "4": 6, "5": 4, "6": 2, "7 to 36": 5}, "modes_that_carry_the_most_heat": [{"branch": 1, "at": "q = (0, 0, 1/7)", "equivalent_wavevectors": 2, "frequency_cm-1": 20, "speed_km_per_s": 4.0, "lifetime_ps": 270, "percent_of_heat": 2.4}, {"branch": 3, "at": "q = (0, 1/9, 0)", "equivalent_wavevectors": 2, "frequency_cm-1": 43, "speed_km_per_s": 6.1, "lifetime_ps": 96, "percent_of_heat": 2.2}, {"branch": 3, "at": "q = (1/11, 0, 0)", "equivalent_wavevectors": 2, "frequency_cm-1": 36, "speed_km_per_s": 5.8, "lifetime_ps": 120, "percent_of_heat": 2.1}, {"branch": 1, "at": "q = (0, 1/9, 0)", "equivalent_wavevectors": 2, "frequency_cm-1": 23, "speed_km_per_s": 3.4, "lifetime_ps": 230, "percent_of_heat": 1.6}, {"branch": 1, "at": "q = (1/11, 0, 0)", "equivalent_wavevectors": 2, "frequency_cm-1": 21, "speed_km_per_s": 4.0, "lifetime_ps": 180, "percent_of_heat": 1.5}, {"branch": 3, "at": "q = (1/11, 0, −1/7)", "equivalent_wavevectors": 2, "frequency_cm-1": 48, "speed_km_per_s": 5.6, "lifetime_ps": 78, "percent_of_heat": 1.2}, {"branch": 3, "at": "q = (0, 0, 1/7)", "equivalent_wavevectors": 2, "frequency_cm-1": 33, "speed_km_per_s": 5.2, "lifetime_ps": 78, "percent_of_heat": 1.2}, {"branch": 3, "at": "q = (1/11, −1/9, 0)", "equivalent_wavevectors": 2, "frequency_cm-1": 48, "speed_km_per_s": 6.0, "lifetime_ps": 55, "percent_of_heat": 1.2}], "heat_capacity_weighted_anharmonic_linewidth_percent_of_frequency": 0.42, "cubic_forces_at_classical_thermal_displacements_percent_of_harmonic": 14, "four_phonon_percent_of_heat_carrying_phonons_scattering": 3, "tunnelling_percent_of_conductivity": 0}, "structure": {"cell": {"a": 5.238, "b": 5.674, "c": 7.8, "alpha": 95.21, "beta": 93.18, "gamma": 109.23}, "sites": [["Ir", "1a", 0, 0, 0], ["Ir", "1a", 0.1196, 0.2443, 0.3828], ["Si", "1a", 0.1813, 0.7379, 0.8231], ["Si", "1a", 0.3413, 0.0176, 0.2135], ["Si", "1a", 0.4602, 0.2862, 0.6214], ["Si", "1a", 0.7108, 0.6155, 0.0764], ["Si", "1a", 0.7798, 0.2522, 0.1608], ["Si", "1a", 0.8189, 0.8866, 0.481], ["As", "1a", 0.3138, 0.3953, 0.891], ["As", "1a", 0.428, 0.6596, 0.2976], ["As", "1a", 0.6249, 0.975, 0.7415], ["As", "1a", 0.9145, 0.5299, 0.5617]], "relaxed_in": "r²SCAN", "starting_structure": "a calculated one from the Alexandria database"}, "ground_state": {"method": "r²SCAN", "program": "dft", "energy_above_hull_meV_per_atom": 75, "magnetic_order": "none"}, "notes_on_the_results": {"notes": ["The direction of the lowest principal value lies 26° from the normal to a and b.", "The conductivity would be 3% higher without four-phonon scattering, and unchanged in the relaxation-time approximation.", "Our own correction for the longest sound waves, which phono3py's mesh samples poorly, gives 13% of the conductivity.", "By the fitted force constants, the lowest optical mode at Γ is 109 cm⁻¹, moving the atoms mostly along b, with 70% of its kinetic energy on Ir (37% on Ir1 and 32% on Ir2) and 20% on As; and the lowest mode of the waves that double the cell, at q = (0, 0, 1/2), is 63 cm⁻¹, with 58% of its kinetic energy on Ir (31% on Ir2 and 27% on Ir1), 22% on As (13% on As2) and 20% on Si. A mode can be low because its atoms are heavy, so these shares needn't show which atom is held most loosely.", "A separate calculation of its harmonic spectrum, by frozen waves, found no imaginary mode at its own wavevectors.", "The remaining notes are on the crystal's structure and ground state.", "At its size, the gap in r²SCAN is typically 20 to 40% too narrow, by our tests, and can be under half the real one."]}, "run_times": {"this_property": ["Drawing of randomly displaced supercells: 3 s on 4 vCPUs (AMD EPYC).", "r²SCAN single point, 260 runs: from 4 s (36 atoms, 12 k-points) to 55 s (48 atoms, 2×2×2 k-mesh) on 16 vCPUs, summing to 60 min.", "r²SCAN single point, 40 runs: from 10 s (36 atoms, 2×2×2 k-mesh) to 45 s (48 atoms, 6 k-points) on 4 vCPUs, summing to 18 min.", "r²SCAN DFPT permittivity and Born charges with their ground state (12 atoms, 120 k-points, 432-point k-mesh for the density and further k-points of its own for the field's response): 5.2 min on 16 vCPUs (Intel Xeon).", "phono3py and FourPhonon, phonon Boltzmann transport with three-phonon scattering and randomly sampled four-phonon processes, after a fit of force constants to given forces (12 atoms, 693 three-phonon q-points): 21 min on 16 vCPUs (AMD EPYC).", "Together these used 24 vCPU-hours."]}}